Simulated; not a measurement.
{"formula": "Mn3PtS8", "space_group": "R-3m", "property": "band gap", "method": {"name": "HSE06, without phonons or spin–orbit coupling, but for the values that name the coupling", "program": "dft", "known_error": "In our tests on 44 magnetic insulators of 3d metals, HSE06 missed the measured gap, mostly an edge of absorption, by 0.7 eV on average, and was usually too wide."}, "notes": ["Whether the gap is direct is judged in the zone of the magnetic cell, which is twice as large as the crystal's primitive cell and folds its bands.", "That is with the moments along c, and is only an estimate, since a magnet's band edges may be other states in the two methods.", "The remaining notes are on the crystal's structure and ground state.", "A non-collinear magnetic order, of which none was calculated, may be lower.", "r²SCAN+rVV10 can choose the wrong magnetic order, or give one to a crystal that really has none."], "caution": "The crystal's structure or ground state is in some doubt; see the notes after the results.", "structure": {"cell": {"a": 6.764, "c": 17.201}, "sites": [["Mn", "9d", 0.5, 0, 0.5], ["Pt", "3b", 0, 0, 0.5], ["S", "6c", 0, 0, 0.2426], ["S", "18h", 0.1641, 0.8359, 0.0902]], "relaxed_in": "r²SCAN+rVV10", "starting_structure": "a calculated one from the Alexandria database"}, "values": {"band_gap_eV": 1.01, "gap_type": "indirect", "least_direct_gap_eV": 1.24, "band_gap_with_spin_orbit_eV": 0.99}, "ground_state": {"method": "r²SCAN+rVV10", "program": "dft", "energy_above_hull_meV_per_atom": 23, "band_gap_eV": 0.72, "band_gap_with_spin_orbit_eV": 0.7, "magnetic_order": "antiferromagnetic"}, "notes_on_the_results": {"notes": ["The gap with spin–orbit coupling is HSE06's, less the 0.02 eV that the coupling takes from the gap in r²SCAN+rVV10 on this structure.", "The remaining notes are on the crystal's structure and ground state.", "The crystal's relaxation began in space group C2/m with 12 atoms in the primitive cell, and ended within 0.03 Å of the higher symmetry of space group R-3m.", "In its magnetic order, a distortion strains the crystal by up to 0.2% and shifts atoms by up to 0.01 Å, which is averaged out in the structure that is given."]}, "run_times": {"this_property": ["HSE06 single point with band energies (24 atoms, 18 k-points, bands at 11 k-points, spin-polarised): 3.1 min on 16 vCPUs (AMD EPYC).", "PBEsol+U single point, 6 runs (24 atoms, 12 k-points, spin-polarised): 21 to 25 s each on 4 vCPUs (AMD EPYC), summing to 2.3 min.", "PBEsol+U search for the lowest filling of the orbitals (24 atoms, 12 k-points, spin-polarised, light settings): 65 s on 4 vCPUs (AMD EPYC).", "HSE06 single point with band energies (24 atoms, 18 k-points, bands at 11 k-points, spin-polarised): 16 min on 16 vCPUs (AMD EPYC).", "Together these used 5.3 vCPU-hours."]}}